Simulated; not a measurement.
{"formula": "Tl6CoCl8", "space_group": "R-3m", "property": "effective masses", "method": {"name": "r²SCAN+U+rVV10 without spin–orbit coupling or phonons, as the bare bands' conductivity masses, averaged over each edge's carriers at 300 K", "program": "The DFT code and BoltzTraP2 26.3.1"}, "notes": ["A carrier's mass is the harmonic mean over directions.", "The distance to the next band is the least at one k-point, among the states within 0.1 eV of the edge.", "A density-of-states mass is that of one band with both spins which would hold as many carriers.", "Spin–orbit coupling on its heavy atoms can change the masses markedly.", "Spin–orbit coupling splits a degenerate valence top, and in our tests on nine cubic crystals made the holes' density-of-states mass 1.8 times lighter.", "The moments are held in their order, which a real crystal may have lost at 300 K. Another order, even of nearly the same energy, can halve or double a heavy mass.", "These masses can depend strongly on the U, and with the same U two codes differed by a quarter in one of our tests. Real carriers in such a crystal may hop as small polarons, which are left out.", "Coordinates of k are in the reciprocal axes of the conventional cell.", "The remaining notes are on the crystal's structure and ground state.", "In our tests on five chlorides and bromides, the gap in r²SCAN with a U was up to 1.5 eV too narrow.", "With spin–orbit coupling a gap in r²SCAN+U+rVV10 is usually too narrow, so it needn't be nearer the real one than the gap without.", "r²SCAN+U+rVV10 can choose the wrong magnetic order, or give one to a crystal that really has none.", "With a U, an order of the d orbitals can distort a crystal far more than it really does."], "caution": "Some of these results are doubtful; see the notes after them.", "values": {"electron_mass_mₑ": 42, "electron_masses_by_direction_mₑ": {"in the ab plane": 48, "along c": 33}, "electron_density_of_states_mass_mₑ": 12, "effective_density_of_conduction_states_at_300_K_per_cm3": 1e+21, "conduction_bottom_at": "zone-boundary point k = (0, 0, 1.5)", "distance_to_the_next_conduction_band_of_its_spin_eV": 0.02, "distance_to_the_conduction_bottom_of_the_other_spin_eV": 0.11, "hole_mass_mₑ": 0.75, "hole_masses_by_direction_mₑ": {"in the ab plane": 0.74, "along c": 0.76}, "hole_density_of_states_mass_mₑ": 0.73, "effective_density_of_valence_states_at_300_K_per_cm3": 1.6e+19, "valence_top_at": "Γ", "distance_to_the_next_valence_band_of_its_spin_eV": 0.0, "distance_to_the_valence_top_of_the_other_spin_eV": 0.11}, "structure": {"cell": {"a": 8.868, "c": 21.561}, "sites": [["Tl", "9d", 0.5, 0, 0.5], ["Tl", "9e", 0.5, 0, 0], ["Co", "3a", 0, 0, 0], ["Cl", "6c", 0, 0, 0.25], ["Cl", "18h", 0.1333, 0.8667, 0.0664]], "relaxed_in": "r²SCAN+U+rVV10 (U = 2.3 eV on Co)", "starting_structure": "a calculated one, made by putting other elements into a structure from the Materials Project or the Crystallography Open Database and relaxing it with the learned potential PET-OMat"}, "ground_state": {"method": "r²SCAN+U+rVV10", "program": "dft", "energy_above_hull_meV_per_atom": 66, "magnetic_order": "ferromagnetic", "kind_of_order_is_decided_in_this_method": false}, "notes_on_the_results": {"notes": ["Two bands of one spin meet at the valence top, to within 5 meV.", "HSE06 puts the conduction bottom at Γ, so the electrons' masses may differ from these.", "The remaining notes are on the crystal's structure and ground state.", "The crystal's structure is within 0.1 Å of space group Fm-3m.", "The crystal's relaxation began in space group Fm-3m with 15 atoms in the primitive cell, and didn't keep that symmetry.", "The magnetic order is undecided, since the lowest states are too close to rank with confidence. The spins lie 8.8 Å or more apart and hardly couple, so they would be paramagnetic at all but the lowest temperatures.", "The gap depends on the order: in r²SCAN+U+rVV10 and on the same k-points, another state, with opposed spins and no net moment, has a gap that is 0.05 eV wider."], "on_the_method": {"known_error": "We have no test on magnets or on bands as narrow as its electrons', whose masses depend strongly on the functional and the U, and whose real carriers often hop as small polarons."}}, "run_times": {"this_property": ["r²SCAN+U+rVV10 single point with band energies, 5 runs (15 atoms, 108 k-points, spin-polarised): from 20 s (bands at 19 k-points) to 75 s (bands at 115 k-points) on 16 vCPUs, summing to 4.2 min.", "BoltzTraP2, band interpolation and Boltzmann transport (15 atoms, 10 bands, 227 irreducible k-points): 4 s on 4 vCPUs (Intel Xeon).", "Together these used 67 vCPU-minutes."]}}